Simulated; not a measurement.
{"material": "amorphous Hf₀.₈Sc₀.₂O₁.₃₈N₀.₃₅ on GaN", "family": "amorphous insulators on GaN and silicon carbide", "design": {"channel": "GaN", "host": "Hf", "guest": "Sc", "share": 0.2, "nitrogen": 0.2}, "what": "one periodic stack of amorphous Hf₀.₈Sc₀.₂O₁.₃₈N₀.₃₅ and GaN(0001), with two interfaces", "formula": "Ga120Hf32Sc8H18N136O61", "method": "Quenched from the melt with the learned potential PET-MAD, and partly relaxed in r²SCAN with the channel's inner planes held. The barriers use this stack's line-up, HSE06 edges for the channel, and dielectric-dependent PBE0 edges for the vibrating glass. The channel is two mirrored halves, whose backs are capped with hydrogen and face each other across a gap.", "check_against_measurements": {"summary": "Barriers for holes were compared with 18 photoemission values from three groups, mostly of simple oxides on GaN. A change of insulator within one group's values was 0.63 eV off, against 1.03 eV for predicting no change, but among the metal oxides alone it was hardly better than predicting no change. Barriers for electrons failed the same check (1.6 eV off, no better than no change), and oxynitrides, the interface's own dipole and the other properties are unchecked.", "properties": {"barrier for holes": {"bar": "missed, with an error in a change of 0.63 eV, where 0.5 was allowed and predicting no change gives 1.03", "least_change_taken_as_resolved": "0.65 eV"}}, "failed": {"barrier for electrons": "an error in a change of 1.63 eV, against a bar of 0.50 and 1.60 for predicting no change"}}, "known_limit": "Against 12 measured cases on GaN and SiC, ten of this method's conduction edges were within about 0.8 eV, as often high as low. MgO's was about 3 eV too low, and that of an oxide of Al and Ti 1.5 eV too high. So a change in the barrier for electrons between insulators was no better than predicting none.", "caveats": ["By our own rule, a cell is partly crystallised if its cations' strongest Bragg peak is over half a perfect crystal's. Glassy ones have 0.15 to 0.4 of it, and some lie between.", "The hybrid's gaps of these glasses can miss those of real films by about 2 eV either way. Silica's is 9.9 eV against a measured 8.9 (Afanas'ev and Stesmans, 2000), and MgO's barriers on GaN are 2.3 eV for holes and 0.1 for electrons, against a measured 1.2 and 2.8 (Supardan and colleagues, 2019)."], "against_photoemission": "This very pair wasn't compared. In the check's HfO₂ on GaN, the barrier for holes is 0.31 eV above the median of 2 series of measurements (whose values span 1.3 eV). Nitrogen moves the valence edge, and this design may miss by another amount.", "quench_ps": 13.8, "partly_crystallised": false, "strongest_bragg_peak_of_the_cations": 0.365, "barriers_ev": {"electrons": 1.244, "holes": 0.23}, "r2scan_gap_at_one_k_point_ev": 2.006, "largest_force_left_ev_angstrom": 0.253, "structure_from_learned_potential": {"lattice_angstrom": [[9.567, 5.524, 0.0], [-9.567, 5.524, 0.0], [0.0, 0.0, 44.4]], "sites_fractional": [["Ga", 0.0046, 0.5062, 0.6321], ["Ga", 0.1709, 0.8381, 0.6326], ["Ga", 0.0023, 0.0033, 0.63], ["Ga", 0.1706, 0.3411, 0.6321], ["Ga", 0.3333, 0.6727, 0.6332], ["Ga", 0.3331, 0.1744, 0.6303], ["Ga", 0.5029, 0.5039, 0.6321], ["Ga", 0.6716, 0.8401, 0.6329], ["Ga", 0.5032, 0.0017, 0.6314], ["Ga", 0.6707, 0.3405, 0.6289], ["Ga", 0.8365, 0.6698, 0.6308], ["Ga", 0.8336, 0.1683, 0.6335], ["N", 0.1701, 0.6725, 0.6169], ["N", 0.3383, 0.0075, 0.6179], ["N", 0.1673, 0.1731, 0.617], ["N", 0.3364, 0.5059, 0.6181], ["N", 0.5033, 0.8368, 0.6179], ["N", 0.5021, 0.3394, 0.6163], ["N", 0.669, 0.6717, 0.6179], ["N", 0.8345, 0.0039, 0.6172], ["N", 0.669, 0.17, 0.618], ["N", 0.8384, 0.505, 0.6168], ["N", 0.004, 0.8364, 0.6174], ["N", 0.0002, 0.3346, 0.6184], ["Ga", 0.1674, 0.6675, 0.5735], ["Ga", 0.3339, 0.0006, 0.5736], ["Ga", 0.1667, 0.1679, 0.5731], ["Ga", 0.3337, 0.5009, 0.5738], ["Ga", 0.5003, 0.8332, 0.5737], ["Ga", 0.5, 0.3344, 0.5728], ["Ga", 0.6667, 0.6675, 0.5737], ["Ga", 0.8328, 0.0003, 0.5734], ["Ga", 0.6673, 0.1665, 0.5735], ["Ga", 0.8349, 0.5011, 0.5729], ["Ga", 0.001, 0.8335, 0.5734], ["Ga", 0.9998, 0.3331, 0.574], ["N", 0.0, 0.5, 0.559], ["N", 0.1667, 0.8333, 0.559], ["N", 0.0, 0.0, 0.559], ["N", 0.1667, 0.3333, 0.559], ["N", 0.3333, 0.6667, 0.559], ["N", 0.3333, 0.1667, 0.559], ["N", 0.5, 0.5, 0.559], ["N", 0.6667, 0.8333, 0.559], ["N", 0.5, 0.0, 0.559], ["N", 0.6667, 0.3333, 0.559], ["N", 0.8333, 0.6667, 0.559], ["N", 0.8333, 0.1667, 0.559], ["Ga", 0.0, 0.5, 0.5149], ["Ga", 0.1667, 0.8333, 0.5149], ["Ga", 0.0, 0.0, 0.5149], ["Ga", 0.1667, 0.3333, 0.5149], ["Ga", 0.3333, 0.6667, 0.5149], ["Ga", 0.3333, 0.1667, 0.5149], ["Ga", 0.5, 0.5, 0.5149], ["Ga", 0.6667, 0.8333, 0.5149], ["Ga", 0.5, 0.0, 0.5149], ["Ga", 0.6667, 0.3333, 0.5149], ["Ga", 0.8333, 0.6667, 0.5149], ["Ga", 0.8333, 0.1667, 0.5149], ["N", 0.1667, 0.6667, 0.5005], ["N", 0.3333, 1.0, 0.5005], ["N", 0.1667, 0.1667, 0.5005], ["N", 0.3333, 0.5, 0.5005], ["N", 0.5, 0.8333, 0.5005], ["N", 0.5, 0.3333, 0.5005], ["N", 0.6667, 0.6667, 0.5005], ["N", 0.8333, 1.0, 0.5005], ["N", 0.6667, 0.1667, 0.5005], ["N", 0.8333, 0.5, 0.5005], ["N", 0.0, 0.8333, 0.5005], ["N", 1.0, 0.3333, 0.5005], ["Ga", 0.1667, 0.6667, 0.4564], ["Ga", 0.3333, 1.0, 0.4564], ["Ga", 0.1667, 0.1667, 0.4564], ["Ga", 0.3333, 0.5, 0.4564], ["Ga", 0.5, 0.8333, 0.4564], ["Ga", 0.5, 0.3333, 0.4564], ["Ga", 0.6667, 0.6667, 0.4564], ["Ga", 0.8333, 1.0, 0.4564], ["Ga", 0.6667, 0.1667, 0.4564], ["Ga", 0.8333, 0.5, 0.4564], ["Ga", 0.0, 0.8333, 0.4564], ["Ga", 1.0, 0.3333, 0.4564], ["N", 0.0, 0.5, 0.442], ["N", 0.1667, 0.8333, 0.442], ["N", 0.0, 0.0, 0.442], ["N", 0.1667, 0.3333, 0.442], ["N", 0.3333, 0.6667, 0.442], ["N", 0.3333, 0.1667, 0.442], ["N", 0.5, 0.5, 0.442], ["N", 0.6667, 0.8333, 0.442], ["N", 0.5, 0.0, 0.442], ["N", 0.6667, 0.3333, 0.442], ["N", 0.8333, 0.6667, 0.442], ["N", 0.8333, 0.1667, 0.442], ["Ga", 0.0, 0.5, 0.3979], ["Ga", 0.1667, 0.8333, 0.3979], ["Ga", 0.0, 0.0, 0.3979], ["Ga", 0.1667, 0.3333, 0.3979], ["Ga", 0.3333, 0.6667, 0.3979], ["Ga", 0.3333, 0.1667, 0.3979], ["Ga", 0.5, 0.5, 0.3979], ["Ga", 0.6667, 0.8333, 0.3979], ["Ga", 0.5, 0.0, 0.3979], ["Ga", 0.6667, 0.3333, 0.3979], ["Ga", 0.8333, 0.6667, 0.3979], ["Ga", 0.8333, 0.1667, 0.3979], ["N", 0.1667, 0.6667, 0.3835], ["N", 0.3333, 1.0, 0.3835], ["N", 0.1667, 0.1667, 0.3835], ["N", 0.3333, 0.5, 0.3835], ["N", 0.5, 0.8333, 0.3835], ["N", 0.5, 0.3333, 0.3835], ["N", 0.6667, 0.6667, 0.3835], ["N", 0.8333, 1.0, 0.3835], ["N", 0.6667, 0.1667, 0.3835], ["N", 0.8333, 0.5, 0.3835], ["N", 0.0, 0.8333, 0.3835], ["N", 1.0, 0.3333, 0.3835], ["H", 0.3333, 1.0, 0.3606], ["H", 0.1667, 0.1667, 0.3606], ["H", 0.3333, 0.5, 0.3606], ["H", 0.5, 0.8333, 0.3606], ["H", 0.6667, 0.6667, 0.3606], ["H", 0.6667, 0.1667, 0.3606], ["H", 0.8333, 0.5, 0.3606], ["H", 0.0, 0.8333, 0.3606], ["H", 1.0, 0.3333, 0.3606], ["Ga", 0.0014, 0.4988, 0.9998], ["Ga", 0.1625, 0.8305, 0.9987], ["Ga", 0.9941, 0.9969, 0.0006], ["Ga", 0.1649, 0.334, 0.0001], ["Ga", 0.3317, 0.6652, 0.0008], ["Ga", 0.333, 0.1672, 0.0015], ["Ga", 0.5004, 0.4998, 0.0012], ["Ga", 0.6679, 0.836, 0.9997], ["Ga", 0.4952, 0.9955, 0.0008], ["Ga", 0.6663, 0.3324, 0.0019], ["Ga", 0.8321, 0.6657, 0.0011], ["Ga", 0.8337, 0.1683, 0.0014], ["N", 0.1668, 0.6675, 0.0143], ["N", 0.3285, 0.9975, 0.0144], ["N", 0.1634, 0.1648, 0.0136], ["N", 0.3331, 0.4994, 0.0143], ["N", 0.4997, 0.8318, 0.0144], ["N", 0.4992, 0.3338, 0.0154], ["N", 0.6668, 0.6688, 0.0145], ["N", 0.8307, 0.9992, 0.0153], ["N", 0.663, 0.1635, 0.0144], ["N", 0.8345, 0.4996, 0.0144], ["N", 0.9988, 0.8324, 0.0142], ["N", 0.0004, 0.3334, 0.0154], ["Ga", 0.1667, 0.667, 0.0583], ["Ga", 0.3323, 0.9992, 0.0585], ["Ga", 0.166, 0.1665, 0.0583], ["Ga", 0.3332, 0.4999, 0.0585], ["Ga", 0.5004, 0.8332, 0.0585], ["Ga", 0.4999, 0.3335, 0.0591], ["Ga", 0.667, 0.6675, 0.0586], ["Ga", 0.8329, 0.9996, 0.0588], ["Ga", 0.6662, 0.166, 0.0586], ["Ga", 0.8342, 0.5001, 0.0586], ["Ga", 0.0005, 0.8334, 0.0584], ["Ga", 0.0004, 0.3336, 0.0588], ["N", 0.0, 0.5, 0.0729], ["N", 0.1667, 0.8333, 0.0729], ["N", 0.0, 0.0, 0.0729], ["N", 0.1667, 0.3333, 0.0729], ["N", 0.3333, 0.6667, 0.0729], ["N", 0.3333, 0.1667, 0.0729], ["N", 0.5, 0.5, 0.0729], ["N", 0.6667, 0.8333, 0.0729], ["N", 0.5, 0.0, 0.0729], ["N", 0.6667, 0.3333, 0.0729], ["N", 0.8333, 0.6667, 0.0729], ["N", 0.8333, 0.1667, 0.0729], ["Ga", 0.0, 0.5, 0.117], ["Ga", 0.1667, 0.8333, 0.117], ["Ga", 0.0, 0.0, 0.117], ["Ga", 0.1667, 0.3333, 0.117], ["Ga", 0.3333, 0.6667, 0.117], ["Ga", 0.3333, 0.1667, 0.117], ["Ga", 0.5, 0.5, 0.117], ["Ga", 0.6667, 0.8333, 0.117], ["Ga", 0.5, 0.0, 0.117], ["Ga", 0.6667, 0.3333, 0.117], ["Ga", 0.8333, 0.6667, 0.117], ["Ga", 0.8333, 0.1667, 0.117], ["N", 0.1667, 0.6667, 0.1314], ["N", 0.3333, 1.0, 0.1314], ["N", 0.1667, 0.1667, 0.1314], ["N", 0.3333, 0.5, 0.1314], ["N", 0.5, 0.8333, 0.1314], ["N", 0.5, 0.3333, 0.1314], ["N", 0.6667, 0.6667, 0.1314], ["N", 0.8333, 1.0, 0.1314], ["N", 0.6667, 0.1667, 0.1314], ["N", 0.8333, 0.5, 0.1314], ["N", 0.0, 0.8333, 0.1314], ["N", 1.0, 0.3333, 0.1314], ["Ga", 0.1667, 0.6667, 0.1755], ["Ga", 0.3333, 1.0, 0.1755], ["Ga", 0.1667, 0.1667, 0.1755], ["Ga", 0.3333, 0.5, 0.1755], ["Ga", 0.5, 0.8333, 0.1755], ["Ga", 0.5, 0.3333, 0.1755], ["Ga", 0.6667, 0.6667, 0.1755], ["Ga", 0.8333, 1.0, 0.1755], ["Ga", 0.6667, 0.1667, 0.1755], ["Ga", 0.8333, 0.5, 0.1755], ["Ga", 0.0, 0.8333, 0.1755], ["Ga", 1.0, 0.3333, 0.1755], ["N", 0.0, 0.5, 0.1899], ["N", 0.1667, 0.8333, 0.1899], ["N", 0.0, 0.0, 0.1899], ["N", 0.1667, 0.3333, 0.1899], ["N", 0.3333, 0.6667, 0.1899], ["N", 0.3333, 0.1667, 0.1899], ["N", 0.5, 0.5, 0.1899], ["N", 0.6667, 0.8333, 0.1899], ["N", 0.5, 0.0, 0.1899], ["N", 0.6667, 0.3333, 0.1899], ["N", 0.8333, 0.6667, 0.1899], ["N", 0.8333, 0.1667, 0.1899], ["Ga", 0.0, 0.5, 0.234], ["Ga", 0.1667, 0.8333, 0.234], ["Ga", 0.0, 0.0, 0.234], ["Ga", 0.1667, 0.3333, 0.234], ["Ga", 0.3333, 0.6667, 0.234], ["Ga", 0.3333, 0.1667, 0.234], ["Ga", 0.5, 0.5, 0.234], ["Ga", 0.6667, 0.8333, 0.234], ["Ga", 0.5, 0.0, 0.234], ["Ga", 0.6667, 0.3333, 0.234], ["Ga", 0.8333, 0.6667, 0.234], ["Ga", 0.8333, 0.1667, 0.234], ["N", 0.1667, 0.6667, 0.2484], ["N", 0.3333, 1.0, 0.2484], ["N", 0.1667, 0.1667, 0.2484], ["N", 0.3333, 0.5, 0.2484], ["N", 0.5, 0.8333, 0.2484], ["N", 0.5, 0.3333, 0.2484], ["N", 0.6667, 0.6667, 0.2484], ["N", 0.8333, 1.0, 0.2484], ["N", 0.6667, 0.1667, 0.2484], ["N", 0.8333, 0.5, 0.2484], ["N", 0.0, 0.8333, 0.2484], ["N", 1.0, 0.3333, 0.2484], ["H", 0.3333, 1.0, 0.2714], ["H", 0.1667, 0.1667, 0.2714], ["H", 0.3333, 0.5, 0.2714], ["H", 0.5, 0.8333, 0.2714], ["H", 0.6667, 0.6667, 0.2714], ["H", 0.6667, 0.1667, 0.2714], ["H", 0.8333, 0.5, 0.2714], ["H", 0.0, 0.8333, 0.2714], ["H", 1.0, 0.3333, 0.2714], ["O", 0.8554, 0.9915, 0.7204], ["Hf", 0.8483, 0.0376, 0.9318], ["Sc", 0.4921, 0.1586, 0.9377], ["O", 0.5137, 0.0087, 0.6758], ["Hf", 0.513, 0.683, 0.9346], ["O", 0.8265, 0.6594, 0.9587], ["O", 0.3462, 0.1833, 0.9593], ["Hf", 0.0575, 0.4182, 0.8096], ["O", 0.0286, 0.5151, 0.6724], ["O", 0.691, 0.6712, 0.7212], ["O", 0.1774, 0.3384, 0.9581], ["O", 0.1489, 0.8283, 0.7871], ["Hf", 0.7898, 0.4943, 0.806], ["N", 0.0308, 0.1975, 0.9076], ["Hf", 0.324, 0.6513, 0.8701], ["N", 0.3074, 0.3133, 0.8324], ["O", 0.5216, 0.6693, 0.787], ["Hf", 0.2133, 0.992, 0.8805], ["O", 0.4326, 0.8496, 0.7887], ["O", 0.8281, 0.6642, 0.6727], ["O", 0.2777, 0.4699, 0.9009], ["O", 0.9643, 0.9759, 0.9588], ["Hf", 0.8518, 0.3205, 0.7507], ["Hf", 0.1777, 0.306, 0.8698], ["O", 0.7799, 0.8871, 0.7836], ["N", 0.8589, 0.6746, 0.7818], ["Sc", 0.8813, 0.8409, 0.6973], ["Hf", 0.5197, 0.2144, 0.755], ["O", 0.3461, 0.1551, 0.7785], ["O", 0.6602, 0.2026, 0.721], ["N", 0.8406, 0.8631, 0.8996], ["Hf", 0.8256, 0.242, 0.8668], ["O", 0.9684, 0.2534, 0.7832], ["O", 0.5993, 0.4824, 0.7892], ["O", 0.569, 0.3233, 0.9064], ["O", 0.0227, 0.8399, 0.7292], ["Hf", 0.3567, 0.6683, 0.7598], ["O", 0.893, 0.4188, 0.8396], ["O", 0.6912, 0.3012, 0.782], ["O", 0.8498, 0.504, 0.7287], ["O", 0.0016, 0.3354, 0.7225], ["Hf", 0.6677, 0.4922, 0.9344], ["N", 0.387, 0.9982, 0.9024], ["O", 0.7132, 0.0181, 0.8466], ["O", 0.6009, 0.4642, 0.8473], ["N", 0.5164, 0.3415, 0.7232], ["O", 0.0656, 0.9991, 0.848], ["Hf", 0.1833, 0.0261, 0.7458], ["Hf", 0.7336, 0.6736, 0.872], ["O", 0.1788, 0.35, 0.6754], ["Hf", 0.9237, 0.0693, 0.7632], ["O", 0.174, 0.4722, 0.85], ["N", 0.0631, 0.0243, 0.7849], ["Hf", 0.9967, 0.5957, 0.8742], ["Hf", 0.5031, 0.6735, 0.6964], ["O", 0.0234, 0.489, 0.9596], ["O", 0.9816, 0.2167, 0.8473], ["O", 0.5225, 0.5198, 0.9593], ["Sc", 0.3327, 0.3425, 0.7062], ["Hf", 0.7029, 0.5014, 0.7014], ["O", 0.146, 0.8097, 0.9565], ["Hf", 0.0161, 0.6728, 0.7546], ["Hf", 0.1588, 0.5128, 0.701], ["N", 0.2975, 0.2162, 0.8895], ["Hf", 0.2985, 0.8628, 0.8169], ["N", 0.3548, 0.5328, 0.7267], ["Hf", 0.309, 0.8188, 0.9322], ["Hf", 0.0912, 0.4254, 0.9272], ["O", 0.4945, 0.6434, 0.8479], ["Hf", 0.6874, 0.0266, 0.7087], ["Sc", 0.015, 0.1708, 0.6951], ["O", 0.2474, 0.5301, 0.792], ["O", 0.6605, 0.3487, 0.6706], ["Sc", 0.8838, 0.9978, 0.8622], ["N", 0.34, 0.6817, 0.6758], ["N", 0.3369, 0.0482, 0.8393], ["O", 0.7575, 0.1018, 0.7521], ["O", 0.935, 0.4005, 0.8963], ["N", 0.1502, 0.1709, 0.7278], ["N", 0.4626, 0.7906, 0.904], ["Hf", 0.2244, 0.1207, 0.8149], ["O", 0.442, 0.8429, 0.8458], ["O", 0.177, 0.7055, 0.8467], ["Sc", 0.6886, 0.678, 0.7659], ["O", 0.5915, 0.593, 0.9058], ["O", 0.6664, 0.8434, 0.9565], ["O", 0.3456, 0.2055, 0.6718], ["O", 0.8316, 0.5966, 0.902], ["O", 0.8451, 0.1648, 0.9607], ["O", 0.8254, 0.1456, 0.6756], ["Sc", 0.6028, 0.8444, 0.8168], ["Hf", 0.3244, 0.846, 0.7021], ["N", 0.1987, 0.681, 0.7332], ["O", 0.6765, 0.8451, 0.6756], ["O", 0.4602, 0.9803, 0.9593], ["O", 0.2016, 0.8573, 0.6731], ["O", 0.6228, 0.1951, 0.8616], ["N", 0.3716, 0.0369, 0.7269], ["O", 0.0744, 0.792, 0.8926], ["O", 0.3472, 0.676, 0.9582], ["O", 0.1721, 0.6299, 0.9047], ["O", 0.9997, 0.0046, 0.6713], ["Hf", 0.2037, 0.1976, 0.9311], ["O", 0.8833, 0.6517, 0.8436], ["Hf", 0.5436, 0.9801, 0.8794], ["Hf", 0.4906, 0.1765, 0.691], ["Hf", 0.4837, 0.269, 0.865], ["O", 0.7304, 0.0867, 0.902], ["O", 0.1339, 0.001, 0.9213], ["O", 0.6509, 0.3315, 0.9603], ["Sc", 0.9366, 0.8404, 0.8094], ["Hf", 0.4646, 0.4992, 0.8168], ["N", 0.9638, 0.4975, 0.7823], ["Hf", 0.9628, 0.8115, 0.9286], ["O", 0.7725, 0.8156, 0.8383], ["O", 0.5089, 0.5106, 0.6748], ["O", 0.5119, 0.8372, 0.7247]]}, "structure_after_r2scan": {"lattice_angstrom": [[9.567, 5.524, 0.0], [-9.567, 5.524, 0.0], [0.0, 0.0, 44.4]], "sites_fractional": [["Ga", 0.003, 0.5026, 0.6318], ["Ga", 0.1685, 0.8342, 0.6316], ["Ga", 1.0, 0.9994, 0.6307], ["Ga", 0.1684, 0.3365, 0.6324], ["Ga", 0.3315, 0.6681, 0.6331], ["Ga", 0.3319, 0.171, 0.63], ["Ga", 0.501, 0.5003, 0.6319], ["Ga", 0.67, 0.8366, 0.6333], ["Ga", 0.5016, 0.9977, 0.6312], ["Ga", 0.6691, 0.337, 0.6289], ["Ga", 0.8348, 0.6666, 0.6311], ["Ga", 0.832, 0.1645, 0.6341], ["N", 0.1684, 0.6688, 0.6166], ["N", 0.3371, 0.0043, 0.6176], ["N", 0.1651, 0.1689, 0.6172], ["N", 0.3342, 0.5012, 0.6179], ["N", 0.5023, 0.8333, 0.6178], ["N", 0.5011, 0.3365, 0.6161], ["N", 0.6675, 0.6688, 0.6179], ["N", 0.8327, 0.0005, 0.6174], ["N", 0.668, 0.1669, 0.618], ["N", 0.8366, 0.502, 0.6168], ["N", 0.0015, 0.8334, 0.6172], ["N", 0.9985, 0.3308, 0.6184], ["Ga", 0.1672, 0.667, 0.5734], ["Ga", 0.334, 0.0004, 0.5735], ["Ga", 0.1662, 0.1674, 0.5733], ["Ga", 0.3333, 0.5003, 0.5739], ["Ga", 0.5003, 0.8328, 0.5738], ["Ga", 0.5, 0.3343, 0.5728], ["Ga", 0.6666, 0.6673, 0.5739], ["Ga", 0.8326, 1.0, 0.5737], ["Ga", 0.6673, 0.1661, 0.5736], ["Ga", 0.8347, 0.5009, 0.5731], ["Ga", 0.0004, 0.8332, 0.5734], ["Ga", 0.9995, 0.3325, 0.5742], ["N", 0.0, 0.5, 0.559], ["N", 0.1667, 0.8333, 0.559], ["N", 0.0, 0.0, 0.559], ["N", 0.1667, 0.3333, 0.559], ["N", 0.3333, 0.6667, 0.559], ["N", 0.3333, 0.1667, 0.559], ["N", 0.5, 0.5, 0.559], ["N", 0.6667, 0.8333, 0.559], ["N", 0.5, 0.0, 0.559], ["N", 0.6667, 0.3333, 0.559], ["N", 0.8333, 0.6667, 0.559], ["N", 0.8333, 0.1667, 0.559], ["Ga", 0.0, 0.5, 0.5149], ["Ga", 0.1667, 0.8333, 0.5149], ["Ga", 0.0, 0.0, 0.5149], ["Ga", 0.1667, 0.3333, 0.5149], ["Ga", 0.3333, 0.6667, 0.5149], ["Ga", 0.3333, 0.1667, 0.5149], ["Ga", 0.5, 0.5, 0.5149], ["Ga", 0.6667, 0.8333, 0.5149], ["Ga", 0.5, 0.0, 0.5149], ["Ga", 0.6667, 0.3333, 0.5149], ["Ga", 0.8333, 0.6667, 0.5149], ["Ga", 0.8333, 0.1667, 0.5149], ["N", 0.1667, 0.6667, 0.5005], ["N", 0.3333, 1.0, 0.5005], ["N", 0.1667, 0.1667, 0.5005], ["N", 0.3333, 0.5, 0.5005], ["N", 0.5, 0.8333, 0.5005], ["N", 0.5, 0.3333, 0.5005], ["N", 0.6667, 0.6667, 0.5005], ["N", 0.8333, 1.0, 0.5005], ["N", 0.6667, 0.1667, 0.5005], ["N", 0.8333, 0.5, 0.5005], ["N", 0.0, 0.8333, 0.5005], ["N", 1.0, 0.3333, 0.5005], ["Ga", 0.1667, 0.6667, 0.4564], ["Ga", 0.3333, 1.0, 0.4564], ["Ga", 0.1667, 0.1667, 0.4564], ["Ga", 0.3333, 0.5, 0.4564], ["Ga", 0.5, 0.8333, 0.4564], ["Ga", 0.5, 0.3333, 0.4564], ["Ga", 0.6667, 0.6667, 0.4564], ["Ga", 0.8333, 1.0, 0.4564], ["Ga", 0.6667, 0.1667, 0.4564], ["Ga", 0.8333, 0.5, 0.4564], ["Ga", 0.0, 0.8333, 0.4564], ["Ga", 1.0, 0.3333, 0.4564], ["N", 0.0, 0.5, 0.442], ["N", 0.1667, 0.8333, 0.442], ["N", 0.0, 0.0, 0.442], ["N", 0.1667, 0.3333, 0.442], ["N", 0.3333, 0.6667, 0.442], ["N", 0.3333, 0.1667, 0.442], ["N", 0.5, 0.5, 0.442], ["N", 0.6667, 0.8333, 0.442], ["N", 0.5, 0.0, 0.442], ["N", 0.6667, 0.3333, 0.442], ["N", 0.8333, 0.6667, 0.442], ["N", 0.8333, 0.1667, 0.442], ["Ga", 0.0, 0.5, 0.3979], ["Ga", 0.1667, 0.8333, 0.3979], ["Ga", 0.0, 0.0, 0.3979], ["Ga", 0.1667, 0.3333, 0.3979], ["Ga", 0.3333, 0.6667, 0.3979], ["Ga", 0.3333, 0.1667, 0.3979], ["Ga", 0.5, 0.5, 0.3979], ["Ga", 0.6667, 0.8333, 0.3979], ["Ga", 0.5, 0.0, 0.3979], ["Ga", 0.6667, 0.3333, 0.3979], ["Ga", 0.8333, 0.6667, 0.3979], ["Ga", 0.8333, 0.1667, 0.3979], ["N", 0.1667, 0.6667, 0.3835], ["N", 0.3333, 1.0, 0.3835], ["N", 0.1667, 0.1667, 0.3835], ["N", 0.3333, 0.5, 0.3835], ["N", 0.5, 0.8333, 0.3835], ["N", 0.5, 0.3333, 0.3835], ["N", 0.6667, 0.6667, 0.3835], ["N", 0.8333, 1.0, 0.3835], ["N", 0.6667, 0.1667, 0.3835], ["N", 0.8333, 0.5, 0.3835], ["N", 0.0, 0.8333, 0.3835], ["N", 1.0, 0.3333, 0.3835], ["H", 0.3333, 1.0, 0.3606], ["H", 0.1667, 0.1667, 0.3606], ["H", 0.3333, 0.5, 0.3606], ["H", 0.5, 0.8333, 0.3606], ["H", 0.6667, 0.6667, 0.3606], ["H", 0.6667, 0.1667, 0.3606], ["H", 0.8333, 0.5, 0.3606], ["H", 0.0, 0.8333, 0.3606], ["H", 1.0, 0.3333, 0.3606], ["Ga", 0.0024, 0.4993, 0.9989], ["Ga", 0.163, 0.8289, 0.9987], ["Ga", 0.9948, 0.9965, 0.0001], ["Ga", 0.1653, 0.3315, 0.0001], ["Ga", 0.3325, 0.664, 0.0011], ["Ga", 0.3325, 0.1655, 0.0019], ["Ga", 0.4997, 0.4985, 0.0014], ["Ga", 0.6672, 0.8359, 0.0008], ["Ga", 0.495, 0.9945, 0.0003], ["Ga", 0.6649, 0.3309, 0.0016], ["Ga", 0.8315, 0.6645, 0.0006], ["Ga", 0.8374, 0.1719, 0.999], ["N", 0.1672, 0.666, 0.0145], ["N", 0.3289, 0.9962, 0.0146], ["N", 0.1631, 0.1632, 0.0143], ["N", 0.3322, 0.4973, 0.0145], ["N", 0.4995, 0.8315, 0.0149], ["N", 0.4987, 0.3327, 0.0158], ["N", 0.667, 0.6685, 0.0148], ["N", 0.8321, 0.0024, 0.0144], ["N", 0.6656, 0.1628, 0.0136], ["N", 0.8344, 0.4986, 0.014], ["N", 0.9984, 0.8316, 0.0139], ["N", 0.0012, 0.3334, 0.015], ["Ga", 0.1665, 0.6666, 0.0582], ["Ga", 0.3323, 0.9989, 0.0584], ["Ga", 0.1659, 0.1663, 0.0583], ["Ga", 0.3328, 0.4995, 0.0585], ["Ga", 0.5, 0.8332, 0.0587], ["Ga", 0.4998, 0.3334, 0.0591], ["Ga", 0.667, 0.6673, 0.0586], ["Ga", 0.8333, 0.0008, 0.0583], ["Ga", 0.6668, 0.1657, 0.058], ["Ga", 0.8342, 0.5, 0.0582], ["Ga", 0.0004, 0.8333, 0.0581], ["Ga", 0.0001, 0.3335, 0.0584], ["N", 0.0, 0.5, 0.0729], ["N", 0.1667, 0.8333, 0.0729], ["N", 0.0, 0.0, 0.0729], ["N", 0.1667, 0.3333, 0.0729], ["N", 0.3333, 0.6667, 0.0729], ["N", 0.3333, 0.1667, 0.0729], ["N", 0.5, 0.5, 0.0729], ["N", 0.6667, 0.8333, 0.0729], ["N", 0.5, 0.0, 0.0729], ["N", 0.6667, 0.3333, 0.0729], ["N", 0.8333, 0.6667, 0.0729], ["N", 0.8333, 0.1667, 0.0729], ["Ga", 0.0, 0.5, 0.117], ["Ga", 0.1667, 0.8333, 0.117], ["Ga", 0.0, 0.0, 0.117], ["Ga", 0.1667, 0.3333, 0.117], ["Ga", 0.3333, 0.6667, 0.117], ["Ga", 0.3333, 0.1667, 0.117], ["Ga", 0.5, 0.5, 0.117], ["Ga", 0.6667, 0.8333, 0.117], ["Ga", 0.5, 0.0, 0.117], ["Ga", 0.6667, 0.3333, 0.117], ["Ga", 0.8333, 0.6667, 0.117], ["Ga", 0.8333, 0.1667, 0.117], ["N", 0.1667, 0.6667, 0.1314], ["N", 0.3333, 1.0, 0.1314], ["N", 0.1667, 0.1667, 0.1314], ["N", 0.3333, 0.5, 0.1314], ["N", 0.5, 0.8333, 0.1314], ["N", 0.5, 0.3333, 0.1314], ["N", 0.6667, 0.6667, 0.1314], ["N", 0.8333, 1.0, 0.1314], ["N", 0.6667, 0.1667, 0.1314], ["N", 0.8333, 0.5, 0.1314], ["N", 0.0, 0.8333, 0.1314], ["N", 1.0, 0.3333, 0.1314], ["Ga", 0.1667, 0.6667, 0.1755], ["Ga", 0.3333, 1.0, 0.1755], ["Ga", 0.1667, 0.1667, 0.1755], ["Ga", 0.3333, 0.5, 0.1755], ["Ga", 0.5, 0.8333, 0.1755], ["Ga", 0.5, 0.3333, 0.1755], ["Ga", 0.6667, 0.6667, 0.1755], ["Ga", 0.8333, 1.0, 0.1755], ["Ga", 0.6667, 0.1667, 0.1755], ["Ga", 0.8333, 0.5, 0.1755], ["Ga", 0.0, 0.8333, 0.1755], ["Ga", 1.0, 0.3333, 0.1755], ["N", 0.0, 0.5, 0.1899], ["N", 0.1667, 0.8333, 0.1899], ["N", 0.0, 0.0, 0.1899], ["N", 0.1667, 0.3333, 0.1899], ["N", 0.3333, 0.6667, 0.1899], ["N", 0.3333, 0.1667, 0.1899], ["N", 0.5, 0.5, 0.1899], ["N", 0.6667, 0.8333, 0.1899], ["N", 0.5, 0.0, 0.1899], ["N", 0.6667, 0.3333, 0.1899], ["N", 0.8333, 0.6667, 0.1899], ["N", 0.8333, 0.1667, 0.1899], ["Ga", 0.0, 0.5, 0.234], ["Ga", 0.1667, 0.8333, 0.234], ["Ga", 0.0, 0.0, 0.234], ["Ga", 0.1667, 0.3333, 0.234], ["Ga", 0.3333, 0.6667, 0.234], ["Ga", 0.3333, 0.1667, 0.234], ["Ga", 0.5, 0.5, 0.234], ["Ga", 0.6667, 0.8333, 0.234], ["Ga", 0.5, 0.0, 0.234], ["Ga", 0.6667, 0.3333, 0.234], ["Ga", 0.8333, 0.6667, 0.234], ["Ga", 0.8333, 0.1667, 0.234], ["N", 0.1667, 0.6667, 0.2484], ["N", 0.3333, 1.0, 0.2484], ["N", 0.1667, 0.1667, 0.2484], ["N", 0.3333, 0.5, 0.2484], ["N", 0.5, 0.8333, 0.2484], ["N", 0.5, 0.3333, 0.2484], ["N", 0.6667, 0.6667, 0.2484], ["N", 0.8333, 1.0, 0.2484], ["N", 0.6667, 0.1667, 0.2484], ["N", 0.8333, 0.5, 0.2484], ["N", 0.0, 0.8333, 0.2484], ["N", 1.0, 0.3333, 0.2484], ["H", 0.3333, 1.0, 0.2714], ["H", 0.1667, 0.1667, 0.2714], ["H", 0.3333, 0.5, 0.2714], ["H", 0.5, 0.8333, 0.2714], ["H", 0.6667, 0.6667, 0.2714], ["H", 0.6667, 0.1667, 0.2714], ["H", 0.8333, 0.5, 0.2714], ["H", 0.0, 0.8333, 0.2714], ["H", 1.0, 0.3333, 0.2714], ["O", 0.8535, 0.9874, 0.7223], ["Hf", 0.8332, 0.0208, 0.9308], ["Sc", 0.4788, 0.1475, 0.9368], ["O", 0.5081, 0.9995, 0.6749], ["Hf", 0.5222, 0.6845, 0.9352], ["O", 0.8205, 0.6547, 0.9586], ["O", 0.3348, 0.1698, 0.9602], ["Hf", 0.0481, 0.4221, 0.8116], ["O", 0.0225, 0.5065, 0.672], ["O", 0.6824, 0.6609, 0.7213], ["O", 0.1662, 0.319, 0.9583], ["O", 0.121, 0.7969, 0.7869], ["Hf", 0.7699, 0.4748, 0.8055], ["N", 0.0104, 0.1629, 0.9063], ["Hf", 0.2944, 0.6177, 0.8736], ["N", 0.3375, 0.2801, 0.8357], ["O", 0.4903, 0.6414, 0.7895], ["Hf", 0.2101, 0.9796, 0.8804], ["O", 0.4348, 0.8505, 0.7881], ["O", 0.823, 0.6586, 0.6727], ["O", 0.2163, 0.4346, 0.8988], ["O", 0.9713, 0.9852, 0.9583], ["Hf", 0.8458, 0.3093, 0.7515], ["Hf", 0.1796, 0.2762, 0.8672], ["O", 0.7518, 0.8663, 0.7834], ["N", 0.8358, 0.6526, 0.7793], ["Sc", 0.8703, 0.8318, 0.6981], ["Hf", 0.5115, 0.1996, 0.7544], ["O", 0.3368, 0.1342, 0.7773], ["O", 0.6519, 0.1876, 0.7207], ["N", 0.8232, 0.8524, 0.9016], ["Hf", 0.8048, 0.2249, 0.8652], ["O", 0.9703, 0.2528, 0.7841], ["O", 0.5789, 0.4631, 0.7908], ["O", 0.578, 0.3157, 0.9069], ["O", 0.0128, 0.8281, 0.7285], ["Hf", 0.3543, 0.6714, 0.7585], ["O", 0.8694, 0.3995, 0.8389], ["O", 0.6789, 0.2844, 0.7817], ["O", 0.8427, 0.4878, 0.7274], ["O", 0.9951, 0.3251, 0.7224], ["Hf", 0.6604, 0.4847, 0.9343], ["N", 0.381, 0.9815, 0.9021], ["O", 0.7066, 0.0062, 0.846], ["O", 0.6085, 0.4569, 0.8494], ["N", 0.5137, 0.332, 0.7228], ["O", 0.0887, 0.0537, 0.8535], ["Hf", 0.1737, 0.0146, 0.745], ["Hf", 0.7267, 0.6707, 0.8696], ["O", 0.1727, 0.3405, 0.6754], ["Hf", 0.9055, 0.0529, 0.7667], ["O", 0.2598, 0.4645, 0.8403], ["N", 0.0519, 0.0082, 0.786], ["Hf", 0.9746, 0.5774, 0.8745], ["Hf", 0.4973, 0.6643, 0.6966], ["O", 0.0227, 0.4849, 0.9589], ["O", 0.9851, 0.2377, 0.8475], ["O", 0.5189, 0.517, 0.9599], ["Sc", 0.3302, 0.3345, 0.7067], ["Hf", 0.6973, 0.493, 0.7012], ["O", 0.1452, 0.7973, 0.9573], ["Hf", 0.0024, 0.6553, 0.7529], ["Hf", 0.15, 0.5021, 0.7007], ["N", 0.3001, 0.2067, 0.8941], ["Hf", 0.2673, 0.7951, 0.8143], ["N", 0.3514, 0.5258, 0.7273], ["Hf", 0.3039, 0.8034, 0.933], ["Hf", 0.0383, 0.3628, 0.93], ["O", 0.5517, 0.6605, 0.8482], ["Hf", 0.6829, 0.0181, 0.7093], ["Sc", 0.0114, 0.1629, 0.6966], ["O", 0.2175, 0.5859, 0.7918], ["O", 0.6571, 0.3416, 0.6704], ["Sc", 0.8885, 0.0004, 0.864], ["N", 0.3353, 0.6723, 0.6754], ["N", 0.28, 0.9678, 0.8371], ["O", 0.7486, 0.0917, 0.7535], ["O", 0.9144, 0.382, 0.8959], ["N", 0.1544, 0.1659, 0.7271], ["N", 0.4513, 0.7675, 0.9034], ["Hf", 0.2246, 0.0924, 0.8146], ["O", 0.4162, 0.8012, 0.8457], ["O", 0.1362, 0.62, 0.8444], ["Sc", 0.6614, 0.6532, 0.7664], ["O", 0.5815, 0.5808, 0.9058], ["O", 0.6691, 0.8483, 0.9579], ["O", 0.3438, 0.1987, 0.6713], ["O", 0.8221, 0.5889, 0.9025], ["O", 0.8674, 0.1874, 0.9572], ["O", 0.8199, 0.1362, 0.6758], ["Sc", 0.5946, 0.8304, 0.8159], ["Hf", 0.3147, 0.8367, 0.7008], ["N", 0.1902, 0.6725, 0.7311], ["O", 0.6728, 0.8379, 0.6761], ["O", 0.4601, 0.9767, 0.9592], ["O", 0.1926, 0.8479, 0.672], ["O", 0.5983, 0.1689, 0.8587], ["N", 0.3628, 0.0264, 0.7253], ["O", 0.0482, 0.7839, 0.886], ["O", 0.3561, 0.6754, 0.9592], ["O", 0.1643, 0.6437, 0.9024], ["O", 0.9901, 0.9952, 0.6717], ["Hf", 0.1805, 0.1668, 0.9327], ["O", 0.8743, 0.636, 0.8413], ["Hf", 0.5264, 0.9532, 0.8777], ["Hf", 0.4869, 0.1673, 0.6904], ["Hf", 0.4856, 0.2658, 0.8668], ["O", 0.713, 0.069, 0.9015], ["O", 0.1295, 0.9745, 0.9219], ["O", 0.6397, 0.3231, 0.9607], ["Sc", 0.938, 0.8114, 0.8077], ["Hf", 0.4592, 0.4868, 0.8221], ["N", 0.9442, 0.4818, 0.7822], ["Hf", 0.9506, 0.7966, 0.9262], ["O", 0.8123, 0.8317, 0.8392], ["O", 0.506, 0.5052, 0.6743], ["O", 0.5056, 0.829, 0.7246]]}, "definitions": "The barrier for holes is the channel's valence edge less the insulator's, and that for electrons is the insulator's conduction edge less the channel's. By our own rule, the glass's valence edge passes over one filled level for every 20 anions, which in oxides usually puts it 0.2 to 0.7 eV under the highest, and with nitrogen can put it further. Its conduction edge passes over up to as many empty levels that are spread over fewer than ten atoms.", "run_times": ["r²SCAN and HSE06 on the channel's crystal (4 atoms): 11 s on 16 vCPUs (Intel Xeon).", "melt, quench and vibrations of the glass with PET-MAD, 6 runs (109 atoms): 2,616 to 2,756 s each on 4 vCPUs (AMD EPYC).", "r²SCAN relaxation of the glass in the DFT code, 6 runs (109 atoms): 191 to 831 s each on 16 vCPUs (AMD EPYC, Intel Xeon).", "levels of the glass in the DFT code, once with HSE06 and twice with dielectric-dependent PBE0, 6 runs (109 atoms): 595 to 1,064 s each on 16 vCPUs (AMD EPYC, Intel Xeon).", "melt and quench of the insulator on the channel with PET-MAD, 10 runs (285 atoms): 974 to 1,470 s each on 16 vCPUs (AMD EPYC, Intel Xeon).", "r²SCAN relaxation of the stack in the DFT code, 10 runs (375 atoms): 334 to 789 s each on 16 vCPUs (AMD EPYC, Intel Xeon)."]}